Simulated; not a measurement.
{"formula": "CaPd2Ge2", "space_group": "I4/mmm", "property": "surface energy and work function", "of": {"face": "(1 0 3)", "termination": "Pd, with Ge at 0.32 Å beneath it as cut"}, "method": {"name": "r²SCAN on a slab", "program": "dft", "known_error": "In our r²SCAN tests, work functions were 0.2 eV too low on average and up to 0.7 (37 faces of 16 crystals), and five elements' mean surface energies within 21% of measurement; compounds' are untested."}, "notes": ["The surface stress is rough: in our test on one face of a metal, it went from 0.8 to 1.9 N/m with the mesh and the thickness.", "The slab is bare and stoichiometric. A learned potential (PET-OMat) chose its cut and starting positions, from which r²SCAN relaxed it. A reconstruction may have been missed, and no other thickness was tried."], "caution": "The crystal's structure or ground state is in some doubt; see the notes after the results.", "structure": {"cell": {"a": 4.294, "c": 10.165}, "sites": [["Ca", "2a", 0, 0, 0], ["Pd", "4d", 0, 0.5, 0.25], ["Ge", "4e", 0, 0, 0.3766]], "relaxed_in": "r²SCAN", "starting_structure": "a calculated one from the Materials Project", "slab": {"atoms": 30, "thickness_A": 16.0, "surface_cell": {"a": 4.29, "b": 8.48, "gamma": 104.7}}}, "values": {"surface_energy_J_per_m2": 0.88, "work_function_eV": 3.99, "tensile_surface_stress_averaged_over_directions_N_per_m": 0.5, "outer_atoms_move_out_from_slab_middle_A": {"Pd": -0.36}}, "ground_state": {"method": "r²SCAN", "program": "dft", "energy_above_hull_meV_per_atom": 0, "magnetic_order": "none"}, "notes_on_the_results": {"notes": ["The cut breaks 17.0 Ca–Pd (3.33 Å), 11.4 Ca–Ge (3.29 Å), 5.7 Pd–Ge (2.50 Å), 5.7 Pd–Pd (3.04 Å) and 2.8 Ge–Ge (2.51 Å) bonds per nm², for the two new faces together.", "The remaining notes are on the crystal's structure and ground state.", "Learned potentials relaxed some other structures of this formula and put them higher, and DFT didn't calculate them, so one may still be lower."]}, "run_times": {"this_property": ["The learned potential PET-OMat, first guess at the structure, which DFT may not use (5 atoms): 8 s on 4 vCPUs (AMD EPYC).", "The learned potential PET-OMat, screening and relaxations of candidate slabs, 3 runs (at most 112 atoms): from 28 s (1 face) to 3.0 min (13 faces) on 16 vCPUs, summing to 4.4 min.", "r²SCAN relaxation in a fixed cell, 5 runs (cell with vacuum): from 16 s (15 atoms, 81 k-points, 4 steps) to 59 s (40 atoms, 36 k-points, 4 steps) on 16 vCPUs (AMD EPYC), summing to 3.7 min.", "r²SCAN single point, 6 runs: from 22 s (10 atoms, 1,053 k-points) to 75 s (30 atoms, 91 k-points, cell with vacuum) on 16 vCPUs (AMD EPYC), summing to 4.9 min.", "r²SCAN single point, 4 runs: from 16 s (5 atoms, 13×13×13 k-mesh) to 61 s (5 atoms, 2,275 k-points) on 4 vCPUs (AMD EPYC), summing to 2.9 min.", "Together these used 3.7 vCPU-hours.", "These runs were for 5 cuts of its faces together."]}}